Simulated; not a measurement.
{"formula": "HfPd6Pt5", "space_group": "Immm", "property": "electric field gradients and quadrupole couplings", "method": {"name": "r²SCAN", "program": "our DFT code", "known_error": "These runs use's own PAW data, which differ from the ground state's."}, "notes": ["The gradients are for atoms at rest. Vzz is the tensor's principal value of largest size. A coupling is the size of eQVzz/h, for the isotope's tabulated quadrupole moment Q (Stone, IAEA, INDC(NDS)-0833, 2021). A site's number counts its element's sites in the structure's order.", "Spin–orbit coupling is left out, which can move the gradients at and beside Hf and Pt. In our tests it moved some heavy elements' by next to nothing, and Bi's in Bi₂Se₃ by over half."], "caution": "Some of these results are doubtful; see the notes after them.", "structure": {"cell": {"a": 3.929, "b": 7.946, "c": 11.828}, "sites": [["Hf", "2a", 0, 0, 0], ["Pd", "4h", 0, 0.2544, 0.5], ["Pd", "8l", 0, 0.2478, 0.1674], ["Pt", "2d", 0.5, 0, 0.5], ["Pt", "4i", 0, 0, 0.3389], ["Pt", "4j", 0.5, 0, 0.1661]], "relaxed_in": "r²SCAN", "starting_structure": "a calculated one from the Alexandria database"}, "values": {"sites": {"Hf": {"Vzz_1e21_V_per_m2": 7.28, "asymmetry": 0.4, "isotope": "177Hf", "quadrupole_coupling_size_MHz": 593, "highest_NQR_line_MHz": 125}, "Pd1": {"Vzz_1e21_V_per_m2": 3.44, "asymmetry": 0.92, "isotope": "105Pd", "quadrupole_coupling_size_MHz": 54.9, "highest_NQR_line_MHz": 14.7}, "Pd2": {"Vzz_1e21_V_per_m2": 3.38, "asymmetry": 0.03, "isotope": "105Pd", "quadrupole_coupling_size_MHz": 53.9, "highest_NQR_line_MHz": 16.2}, "Pt1": {"Vzz_1e21_V_per_m2": -8.65, "asymmetry": 0.0, "Vzz_axis": "along b"}, "Pt2": {"Vzz_1e21_V_per_m2": 3.04, "asymmetry": 0.26, "Vzz_axis": "along a"}, "Pt3": {"Vzz_1e21_V_per_m2": -6.08, "asymmetry": 0.47, "Vzz_axis": "along b"}}}, "ground_state": {"method": "r²SCAN", "program": "our DFT code", "energy_above_hull_meV_per_atom": 38, "magnetic_order": "none"}, "notes_on_the_results": {"notes": ["By Löwdin's projections in our DFT code, Pt1's d orbitals hold 8.99 electrons, and dxy + dx²−y² − (dxz + dyz)/2 − dz² is −0.20, with z along the axis of Vzz; Pt2's d orbitals hold 8.99 electrons, and dxy + dx²−y² − (dxz + dyz)/2 − dz² is +0.04, with z along the axis of Vzz; Pt3's d orbitals hold 9.02 electrons, and dxy + dx²−y² − (dxz + dyz)/2 − dz² is −0.03, with z along the axis of Vzz. These counts move charge from anions to cations, so they compare only between sites with like neighbours, and to about 0.03 electron. A positive imbalance makes Vzz more positive, but uneven p orbitals, which aren't counted, often outweigh it.", "The gradient at Pd1, Pd2, Pt1, Pt2 and Pt3 is what is left of large parts that cancel. In our repeats of gradients over 0.3 × 10²¹ V/m² that passed our other checks, our DFT code's and VASP's sizes differed by over a quarter at 3 of 36 sites of Pd.", "At Hf, Pd1 and Pd2, a coarser mesh of k-points may change the gradient by up to a quarter, or by 0.04 × 10²¹ V/m² where it is small.", "We haven't compared a gradient at Pt1, Pt2 and Pt3 with measurement, so the known error doesn't cover it.", "Where the asymmetry is near 1, Vzz's sign and axis say little."]}, "run_times": {"this_property": ["Our DFT code, r²SCAN single point with electric field gradients (12 atoms, 1,080 k-points): 3.9 min on 4 vCPUs (Intel Xeon).", "Our DFT code, r²SCAN single point with electric field gradients on a coarser k-mesh as a check (12 atoms, 540 k-points): 2.6 min on 4 vCPUs (Intel Xeon).", "Our DFT code, r²SCAN single point (12 atoms, 540 k-points): 37 s on 16 vCPUs (Intel Xeon).", "Together these used 36 vCPU-minutes."]}}